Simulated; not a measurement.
{"formula": "RhCu3Al6", "space_group": "Pnnm", "property": "relaxed structure and formation energy", "method": {"name": "r²SCAN", "program": "dft", "known_error": "On alloys and other crystals with few anions or none in our tests, it missed measured formation enthalpies by 0.05 eV per atom and volumes by 1.5% on average. Its competing phases and elements may have used any of our builds. Put on one zero, their energies agreed within 0.13 meV per atom in nine of ten, but about one magnetic run in fifty ended in another state."}, "notes": ["A learned potential took the relaxation's first steps, and DFT finished it. No distortion of lower symmetry was looked for, except any that an order of spins or orbitals brings, so the crystal may be unstable against one.", "The hull is built from a list of measured and predicted phases of these elements, in the same method. Most of those were relaxed by a learned potential and then loosely by DFT, which in a few left the potential's cell as it was.", "In our tests the cohesive energies of 22 transition metals missed by 0.4 eV per atom on average, and a compound carries its elements' errors in proportion.", "The states at the Fermi level are averaged over about 0.1 eV.", "A label such as Cu1 counts that element's sites, in the structure's order.", "The formation energy is relative to fcc Rh, fcc Cu and fcc Al."], "values": {"formation_energy_eV_per_atom": -0.359, "energy_above_hull_meV_per_atom": 83, "cohesive_energy_eV_per_atom": 4.23, "band_gap_eV": 0.0, "states_at_fermi_level_per_eV_per_atom": 0.22, "unenhanced_sommerfeld_coefficient_mJ_per_K2_per_mol_of_atoms": 0.52, "density_g_per_cm3": 5.15, "volume_Å3_per_atom": 14.67, "magnetic_order": "none", "dimensions_of_bonding": 3, "is_polar": false, "nearest_neighbours_Å": {"Cu–Al": 2.47, "Rh–Al": 2.49}, "neighbours": {"Rh": "8 Al (4 at 2.49, 2 at 2.52 and 2 at 2.53 Å) and 2 Cu at 2.77 Å", "Cu1": "8 Al (2 at 2.47, 2 at 2.60 and 4 at 2.68 Å) and 4 Cu at 2.75 Å [distorted cuboctahedron]", "Cu2": "7 Al at 2.49 to 2.63 Å, 2 Cu at 2.75 Å and 1 Rh at 2.77 Å", "Al1": "4 Cu (1 at 2.47, 2 at 2.61 and 1 at 2.63 Å), 1 Rh at 2.52 Å and 6 Al at 2.67 to 2.95 Å", "Al2": "4 Cu (1 at 2.49, 1 at 2.52 and 2 at 2.68 Å), 1 Rh at 2.53 Å and 6 Al at 2.67 to 3.08 Å", "Al3": "3 Cu (2 at 2.49 and 1 at 2.60 Å), 2 Rh at 2.49 Å and 7 Al at 2.79 to 3.08 Å"}, "lowest_mixture_of_other_formulas": [{"formula": "RhCu2Al4", "space_group": "Cmmm", "share_of_atoms": 0.7, "formation_energy_eV_per_atom": -0.533, "structure_is_by_analogy": true}, {"formula": "CuAl2", "space_group": "Fm-3m", "share_of_atoms": 0.3, "formation_energy_eV_per_atom": -0.211, "structure_is_from": "the Materials Project"}], "energy_above_that_mixture_meV_per_atom": 78}, "structure": {"cell": {"a": 7.13, "b": 9.968, "c": 4.128}, "sites": [["Rh", "2a", 0, 0, 0], ["Cu", "2c", 0, 0.5, 0], ["Cu", "4g", 0.3357, 0.1402, 0], ["Al", "4g", 0.0021, 0.2526, 0], ["Al", "4g", 0.3177, 0.8877, 0], ["Al", "4g", 0.3441, 0.585, 0]], "relaxed_in": "r²SCAN", "before_relaxation": {"source": "a calculated one from the Alexandria database", "space_group": "Pnnm", "cell": {"a": 7.194, "b": 10.093, "c": 4.15}, "sites": [["Rh", "2a", 0, 0, 0], ["Cu", "2c", 0, 0.5, 0], ["Cu", "4g", 0.3379, 0.1388, 0], ["Al", "4g", 0.0046, 0.2517, 0], ["Al", "4g", 0.3158, 0.8867, 0], ["Al", "4g", 0.3425, 0.5836, 0]]}}, "notes_on_the_results": {"notes": ["The crystal lies 83 meV per atom above another structure of this formula, one built by analogy with a form of CoCu₃Al₆, in space group P3m1. That structure has a formation energy of −0.442 eV per atom and 14.8 Å³ per atom, and is listed with 10 atoms in its primitive cell. On its own mesh of k-points, that structure's gap is zero in r²SCAN.", "No lower state came from starting with parallel spins."]}, "run_times": {"relaxation_and_ground_state": ["The learned potential PET-MAD, first guess at the structure, which DFT may not use (20 atoms): 10 s on 4 vCPUs (AMD EPYC).", "r²SCAN single point, 2 runs (20 atoms): 16 s (120 k-points, light settings) and 32 s (36 k-points, spin-polarised) on 4 vCPUs (Intel Xeon).", "r²SCAN single point, 3 runs (20 atoms): from 12 s to 19 s (both of those: 120 k-points, spin-polarised, light settings) on 16 vCPUs (Intel Xeon), summing to 46 s.", "r²SCAN relaxation, 2 runs (20 atoms): 18 s (144 k-points, 5 steps) and 26 s (320 k-points, 4 steps) on 16 vCPUs (Intel Xeon).", "r²SCAN single point with band energies (20 atoms, 168 k-points, bands at 162 k-points): 11 s on 16 vCPUs (AMD EPYC).", "Together these used 31 vCPU-minutes."]}}